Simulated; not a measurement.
{"formula": "C8H12ClNO2", "space_group": "Cc", "property": "refractive index and optical absorption", "method": {"name": "r²SCAN+rVV10 by independent particles, moved to HSE06's gap, without excitons, local fields, phonons or spin–orbit coupling", "program": "dft", "known_error": "In our tests on three crystals of molecules or rare-gas atoms the refractive index was 6 to 9% too high, partly because their relaxed cells are denser than the measured ones."}, "notes": ["Local fields, which are strong in a molecule or a molecular ion, would lower the index most along its bonds, and can halve the birefringence, though they hardly changed a carbonate's.", "The onsets rest on HSE06's gap, which is too narrow in such crystals, and leave out excitons, which lower a real edge and so take back much of that error, or reverse it. In our two tests, that gap lay 0.3 and 0.4 eV above the measured edge of absorption.", "Coordinates of k are in the reciprocal axes of the conventional cell.", "The remaining notes are on the crystal's structure and ground state.", "In a crystal of molecules, the gap in r²SCAN+rVV10 was typically 35 to 45% narrower than by G₀W₀ in our tests."], "values": {"refractive_index_at_long_wavelengths": 1.71, "electronic_permittivity": 2.94, "refractive_index_at_589_nm": 1.76, "refractive_index_at_589_nm_by_polarisation": {"at 20° from c": 1.55, "along b": 1.81, "at 23° from a": 1.9}, "birefringence_at_long_wavelengths": 0.303, "birefringence_at_589_nm": 0.349, "abbe_number": 22, "onset_of_direct_absorption_at_1_per_μm_eV": 4.17, "onset_above_band_gap_eV": 0.05, "onset_of_direct_absorption_at_10_per_μm_eV": 4.54, "direct_absorption_at_589_nm_per_μm": 0, "efficiency_of_an_ideal_solar_cell_0.5_μm_thick_by_direct_absorption_percent": 0.0}, "structure": {"cell": {"a": 7.502, "b": 17.66, "c": 6.873, "beta": 92.97}, "sites": [["C", "4a", 0, 0.0106, 0], ["C", "4a", 0.0171, 0.0674, 0.5111], ["C", "4a", 0.1475, 0.0551, 0.0512], ["C", "4a", 0.1765, 0.102, 0.5727], ["C", "4a", 0.3091, 0.0218, 0.1151], ["C", "4a", 0.3223, 0.0571, 0.6253], ["C", "4a", 0.4527, 0.1528, 0.159], ["C", "4a", 0.4658, 0.0685, 0.1771], ["H", "4a", 0.0799, 0.3207, 0.7012], ["H", "4a", 0.1341, 0.1161, 0.0441], ["H", "4a", 0.1547, 0.3065, 0.2798], ["H", "4a", 0.187, 0.1632, 0.5814], ["H", "4a", 0.2624, 0.415, 0.8865], ["H", "4a", 0.3265, 0.3181, 0.413], ["H", "4a", 0.3156, 0.3642, 0.097], ["H", "4a", 0.3493, 0.1743, 0.2511], ["H", "4a", 0.3738, 0.4638, 0.4521], ["H", "4a", 0.3975, 0.3397, 0.8762], ["H", "4a", 0.4476, 0.0827, 0.6763], ["H", "4a", 0.4133, 0.1691, 0.0093], ["O", "4a", 0.1022, 0.4625, 0.7452], ["O", "4a", 0.2514, 0.3427, 0.3107], ["N", "4a", 0.3633, 0.3853, 0.9642], ["Cl", "4a", 0.453, 0.2626, 0.6617]], "relaxed_in": "r²SCAN+rVV10", "starting_structure": "a measured one from the Crystallography Open Database"}, "ground_state": {"method": "r²SCAN+rVV10", "program": "dft", "energy_above_hull_meV_per_atom": 142, "magnetic_order": "none"}, "notes_on_the_results": {"notes": ["Every transition is moved up by 0.78 eV, which makes the least direct gap 4.12 eV, as in HSE06. That is also its band gap.", "The transition across r²SCAN+rVV10's least direct gap, at the zone-boundary point k = (0.5, 0.5, 0), is weak: its Kane energy 2|p|²/m is 0.01 eV, as a mean over polarisations. The first transition at that point whose mean Kane energy is 1 eV or more lies 1.01 eV higher.", "Some polarisation reaches 1 per μm at 4.16 eV, and at 4.37 eV all of them do, a spread of 0.20 eV. The first polarisation lies at 31° from a and the last along b, 90° apart.", "Up to 11 eV, the mean ε₂, smoothed by 0.1 eV, has 5 peaks, of which the lowest in energy and the most prominent are 3.9 at 4.7 eV, 2.5 at 5.2 eV, 3.4 at 6.0 eV and 1.7 at 7.2 eV.", "The remaining notes are on the crystal's structure and ground state.", "Its volume ends 7% smaller than in the measured structure from which it began. The calculation leaves out thermal and zero-point expansion."]}, "run_times": {"this_property": ["HSE06 single point with band energies (48 atoms, 20 k-points, bands at 4 k-points): 55 s on 16 vCPUs (Intel Xeon).", "r²SCAN+rVV10 single point with independent-particle optics (48 atoms, 36 k-points, 181 bands, k·p interpolation between the k-points): 70 s on 16 vCPUs (Intel Xeon).", "r²SCAN+rVV10 single point with independent-particle optics (48 atoms, 36 k-points, 1 k-point for the optics, 67 empty bands): 38 s on 16 vCPUs (Intel Xeon).", "Together these used 43 vCPU-minutes."]}}